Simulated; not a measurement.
{"formula": "Ni3Ti2Te3O16", "space_group": "Cm", "property": "effective masses", "method": {"name": "r²SCAN+U without spin–orbit coupling or phonons, as the bare bands' conductivity masses, averaged over each edge's carriers at 300 K", "program": "The DFT code and BoltzTraP2 26.3.1"}, "notes": ["A carrier's mass is the harmonic mean over directions.", "The distance to the next band is the least at one k-point, among the states within 0.1 eV of the edge.", "The moments are held in their order, which a real crystal may have lost at 300 K. Another order, even of nearly the same energy, can halve or double a heavy mass.", "Values are capped at 50 mₑ. A heavier mass is only rough, and the interpolation's noise can make it far too light.", "These masses can depend strongly on the U, and with the same U two codes differed by a quarter in one of our tests. Real carriers in such a crystal may hop as small polarons, which are left out.", "The remaining notes are on the crystal's structure and ground state.", "In our tests on oxides of divalent Mn or Ni, the gap in r²SCAN with a U was mostly too narrow, by up to 1.8 eV.", "r²SCAN+U can choose the wrong magnetic order, or give one to a crystal that really has none."], "caution": "Some of these results are doubtful; see the notes after them.", "values": {"electron_mass_mₑ": 0.76, "electron_masses_by_direction_mₑ": {"along b": 0.47, "at 8° from the normal to the bc plane": 0.89, "at 8° from c": 1.5}, "electron_density_of_states_mass_mₑ": 0.79, "effective_density_of_conduction_states_at_300_K_per_cm3": 1.8e+19, "distance_to_the_next_conduction_band_of_its_spin_eV": 0.39, "hole_mass_mₑ": 3.6, "hole_masses_by_direction_mₑ": {"along b": 1.2, "along a": "over 50", "along c": "over 50"}, "hole_density_of_states_mass_mₑ": 6.4, "effective_density_of_valence_states_at_300_K_per_cm3": 4.1e+20, "distance_to_the_next_valence_band_of_its_spin_eV": 0.15}, "structure": {"cell": {"a": 10.481, "b": 5.988, "c": 9.229, "beta": 91.16}, "sites": [["Ni", "2a", 0, 0, 0], ["Ni", "4b", 0.0999, 0.2491, 0.4947], ["Ti", "2a", 0.5409, 0, 0.7505], ["Ti", "2a", 0.8595, 0, 0.3032], ["Te", "2a", 0.3516, 0, 0.5043], ["Te", "4b", 0.2515, 0.2508, 0.0075], ["O", "2a", 0.0107, 0, 0.378], ["O", "2a", 0.1744, 0, 0.1156], ["O", "2a", 0.1936, 0, 0.5981], ["O", "2a", 0.327, 0, 0.9001], ["O", "2a", 0.5023, 0, 0.3935], ["O", "2a", 0.6657, 0, 0.6345], ["O", "2a", 0.6854, 0, 0.1275], ["O", "2a", 0.8232, 0, 0.8901], ["O", "4b", 0.0978, 0.2525, 0.8973], ["O", "4b", 0.277, 0.25, 0.3899], ["O", "4b", 0.3996, 0.2776, 0.1243], ["O", "4b", 0.4394, 0.2105, 0.6364]], "relaxed_in": "r²SCAN+U (U = 2.4 eV on Ni and 1.4 eV on Ti)", "starting_structure": "a calculated one from the Alexandria database"}, "ground_state": {"method": "r²SCAN+U", "program": "dft", "energy_above_hull_meV_per_atom": 141, "magnetic_order": "antiferromagnetic"}, "notes_on_the_results": {"notes": ["Holes: 1.19 mₑ along b, 140 along a and 5000 along c, with a harmonic mean of 3.55. Their density-of-states mass, with all bands and valleys, is 6.43 mₑ. At the edge's own wavevector, the next band of its spin lies 0.23 eV lower. Among the states within 0.1 eV of the edge, that vertical distance falls to about 0.15 eV.", "The gap of these bands, 1.14 eV, is well under HSE06's, 2.09, but HSE06 can overstate the gaps of such compounds, so either may be the nearer.", "The magnetic cell is twice as large as the crystal's primitive cell. That folds the bands, so the next band can be the same one, brought from another wavevector."], "on_the_method": {"known_error": "We have no test on magnets or on bands as narrow as its holes', whose masses depend strongly on the functional and the U, and whose real carriers often hop as small polarons."}}, "run_times": {"this_property": ["r²SCAN+U single point with band energies, 8 runs (48 atoms, 64 k-points, spin-polarised): from 86 s (bands at 30 k-points) to 7.3 min (bands at 256 k-points) on 16 vCPUs (AMD EPYC), summing to 36 min.", "BoltzTraP2, band interpolation and Boltzmann transport (48 atoms, 10 bands, 440 irreducible k-points): 17 s on 4 vCPUs (Intel Xeon).", "Together these used 9.7 vCPU-hours."]}}